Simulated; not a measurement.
{"formula": "C12H14N2", "space_group": "P2_1", "property": "refractive index and optical absorption", "method": {"name": "r²SCAN+rVV10 by independent particles, moved to HSE06's gap, without excitons, local fields, phonons or spin–orbit coupling", "program": "dft", "known_error": "In our tests on three crystals of molecules or rare-gas atoms the refractive index was 6 to 9% too high, partly because their relaxed cells are denser than the measured ones."}, "notes": ["The onsets rest on HSE06's gap, which is too narrow in such crystals, and leave out excitons, which lower a real edge and so take back much of that error, or reverse it. In our two tests, that gap lay 0.3 and 0.4 eV above the measured edge of absorption.", "The remaining notes are on the crystal's structure and ground state.", "In a crystal of molecules, the gap in r²SCAN+rVV10 was typically 35 to 45% narrower than by G₀W₀ in our tests."], "values": {"refractive_index_at_long_wavelengths": 1.73, "electronic_permittivity": 2.98, "refractive_index_at_589_nm": 1.76, "refractive_index_at_589_nm_by_polarisation": {"along b": 1.73, "nearly perpendicular to the ab plane": 1.75, "at 4° from a": 1.81}, "birefringence_at_long_wavelengths": 0.075, "birefringence_at_589_nm": 0.082, "abbe_number": 29, "onset_of_direct_absorption_at_1_per_μm_eV": 5.04, "onset_above_band_gap_eV": 0.38, "onset_of_direct_absorption_at_10_per_μm_eV": 5.33, "direct_absorption_at_589_nm_per_μm": 0, "efficiency_of_an_ideal_solar_cell_0.5_μm_thick_by_direct_absorption_percent": 0.0}, "structure": {"cell": {"a": 6.186, "b": 5.281, "c": 15.204, "beta": 98.57}, "sites": [["C", "2a", 0.0522, -0.0181, 0.2061], ["C", "2a", 0.0606, 0.6974, 0.8444], ["C", "2a", 0.1532, 0.1811, 0.5671], ["C", "2a", 0.1746, 0, 0.6341], ["C", "2a", 0.2545, 0.8199, 0.8301], ["C", "2a", 0.2888, 0.0059, 0.8953], ["C", "2a", 0.3333, 0.3245, 0.5523], ["C", "2a", 0.3759, 0.9589, 0.6874], ["C", "2a", 0.3972, 0.7651, 0.7612], ["C", "2a", 0.4449, 0.603, 0.3282], ["C", "2a", 0.4697, 0.1902, 0.9168], ["C", "2a", 0.4658, 0.7851, 0.3952], ["H", "2a", -0.0036, 0.211, 0.526], ["H", "2a", 0.0336, 0.8888, 0.6457], ["H", "2a", 0.0641, 0.3396, 0.7778], ["H", "2a", 0.0966, 0.098, 0.9965], ["H", "2a", 0.1656, 0.8907, 0.1676], ["H", "2a", 0.1462, 0.0447, 0.269], ["H", "2a", 0.288, 0.5726, 0.2869], ["H", "2a", 0.3185, 0.4655, 0.5001], ["H", "2a", 0.3256, 0.8971, 0.4068], ["H", "2a", 0.3575, 0.5775, 0.7324], ["H", "2a", 0.3742, 0.601, 0.0902], ["H", "2a", 0.449, 0.3557, 0.8732], ["H", "2a", 0.4318, 0.2581, 0.2073], ["H", "2a", 0.4786, 0.2563, 0.9852], ["N", "2a", 0.0192, 0.3007, 0.0866], ["N", "2a", 0.1227, 0.9878, 0.9429]], "relaxed_in": "r²SCAN+rVV10", "starting_structure": "a measured one from the Crystallography Open Database"}, "ground_state": {"method": "r²SCAN+rVV10", "program": "dft", "energy_above_hull_meV_per_atom": 142, "magnetic_order": "none"}, "notes_on_the_results": {"notes": ["Every transition is moved up by 0.84 eV, which makes the least direct gap 4.94 eV, as in HSE06. The band gap in HSE06 is 4.66 eV, and without phonons nothing is absorbed between the two.", "The transition across r²SCAN+rVV10's least direct gap, at Γ, is weak: its Kane energy 2|p|²/m is 0.08 eV, as a mean over polarisations. The first transition at that point whose mean Kane energy is 1 eV or more lies 0.71 eV higher.", "Some polarisation reaches 1 per μm at 4.94 eV, and at 5.08 eV all of them do, a spread of 0.14 eV. The first polarisation lies at 31° from a and the last at 30° from c, 80° apart.", "Up to 12 eV, the mean ε₂, smoothed by 0.1 eV, has peaks of 6.5 at 6.1 eV and 1.6 at 7.5 eV.", "The remaining notes are on the crystal's structure and ground state.", "Its volume ends 6% smaller than in the measured structure from which it began. The calculation leaves out thermal and zero-point expansion."]}, "run_times": {"this_property": ["HSE06 single point with band energies (56 atoms, 12 k-points, bands at 7 k-points): 26 s on 16 vCPUs (AMD EPYC).", "r²SCAN+rVV10 single point with independent-particle optics (56 atoms, 40 k-points, 20-point k-mesh for the optics, 198 bands, k·p interpolation between the k-points): 25 s on 16 vCPUs (AMD EPYC).", "r²SCAN+rVV10 single point with independent-particle optics (56 atoms, 40 k-points, 1 k-point for the optics, 82 empty bands): 23 s on 16 vCPUs (AMD EPYC).", "Together these used 20 vCPU-minutes."]}}